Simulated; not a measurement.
{"formula": "Sr2AgRhO6", "space_group": "P2_1/c", "property": "band gap", "method": {"name": "HSE06, without phonons or spin–orbit coupling", "program": "dft", "known_error": "In our tests HSE06 and r²SCAN disagreed on which magnets are half-metals, as on Co₂MnSi and Co₂FeSi, and we have no test of one spin's gap against measurement."}, "notes": ["HSE06 exaggerates a metal's splitting of the spins, and can make a half-metal of one that really has no such gap, or no moments.", "The calculation keeps the crystal's symmetry, so it could miss a gap that needs orbitals or charges to order, or atoms to pair.", "Spin–orbit coupling, which is left out, can open a gap in a partly filled 4d or 5d shell.", "The remaining notes are on the crystal's structure and ground state.", "Without a U, r²SCAN can turn an insulating oxide or halide with moments into a metal.", "r²SCAN can give a metal moments that are too large, or that the real one lacks, and can choose the wrong order."], "caution": "The crystal's structure or ground state is in some doubt; see the notes after the results.", "structure": {"cell": {"a": 5.669, "b": 5.825, "c": 9.804, "beta": 125.29}, "sites": [["Ag", "2a", 0, 0, 0], ["Sr", "4e", 0.239, 0.0514, 0.7498], ["Rh", "2d", 0.5, 0, 0.5], ["O", "4e", 0.1828, 0.1881, 0.4598], ["O", "4e", 0.2704, 0.7242, 0.4549], ["O", "4e", 0.348, 0.0245, 0.2653]], "relaxed_in": "r²SCAN", "starting_structure": "a calculated one from the Alexandria database"}, "values": {"band_gap_eV": 0.0, "gap_of_one_spin_eV": 3.28}, "ground_state": {"method": "r²SCAN", "program": "dft", "energy_above_hull_meV_per_atom": 56, "band_gap_eV": 0.0, "magnetic_order": "ferromagnetic"}, "notes_on_the_results": {"notes": ["It is a half-metal in HSE06: the majority spin has a gap of 3.28 eV, with the Fermi level about 0.7 eV above the gap's lower edge.", "In r²SCAN it is a half-metal too.", "The remaining notes are on the crystal's structure and ground state.", "The ground state leaves out spin–orbit coupling, which is strong on Rh, and can change or remove the moments, and with them the order and any gap."]}, "run_times": {"this_property": ["HSE06 single point with band energies, 2 runs (20 atoms, 60 k-points, bands at 15 k-points, spin-polarised): 73 to 78 s each on 16 vCPUs (AMD EPYC).", "PBEsol+U single point, 6 runs (20 atoms, 12 k-points, spin-polarised): 6 to 8 s each on 4 vCPUs (AMD EPYC), summing to 46 s.", "PBEsol+U search for the lowest filling of the orbitals (20 atoms, 12 k-points, spin-polarised, light settings): 35 s on 4 vCPUs (AMD EPYC).", "Together these used 46 vCPU-minutes."]}}